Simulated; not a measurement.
{"formula": "Ce(CO3)2", "space_group": "I-42d", "property": "refractive index and optical absorption", "method": {"name": "r²SCAN by independent particles, moved to HSE06's gap, without excitons, local fields, phonons or spin–orbit coupling", "program": "dft", "known_error": "In our tests on 54 crystals with direct gaps over 1.2 eV, it missed the refractive index measured below the gap by 3% on average, while Abbe numbers were about a quarter too high, and absorption near the edge was often only half the measured."}, "notes": ["r²SCAN misplaces the f levels of Ce, so the transitions from or to them are unreliable.", "The onsets share the error of HSE06's gap. In our three tests on gaps that end in an empty f level, HSE06 without spin–orbit coupling lay 0 to 1.1 eV above the measured optical gap.", "Coordinates of k are in the reciprocal axes of the conventional cell.", "The remaining notes are on the crystal's structure and ground state.", "The gap in r²SCAN is typically 20 to 30% too narrow, by our tests."], "caution": "Some of these results are doubtful; see the notes after them.", "values": {"refractive_index_at_long_wavelengths": 2.16, "electronic_permittivity": 4.67, "refractive_index_at_589_nm": 2.49, "refractive_index_at_589_nm_by_polarisation": {"across c": 2.49, "along c": 2.5}, "birefringence_at_long_wavelengths": 0.007, "birefringence_at_589_nm": 0.015, "abbe_number": null, "onset_of_direct_absorption_at_1_per_μm_eV": 2.59, "onset_above_band_gap_eV": 0.05, "onset_of_direct_absorption_at_10_per_μm_eV": 2.68, "direct_absorption_at_589_nm_per_μm": 0, "efficiency_of_an_ideal_solar_cell_0.5_μm_thick_by_direct_absorption_percent": 10.6}, "structure": {"cell": {"a": 7.997, "c": 6.542}, "sites": [["Ce", "4a", 0, 0, 0], ["C", "8d", 0.317, 0.25, 0.125], ["O", "8d", 0.1554, 0.25, 0.125], ["O", "16e", 0.1051, 0.1378, 0.7238]], "relaxed_in": "r²SCAN", "starting_structure": "a calculated one from the Alexandria database"}, "ground_state": {"method": "r²SCAN", "program": "dft", "energy_above_hull_meV_per_atom": 0, "magnetic_order": "none"}, "notes_on_the_results": {"notes": ["Every transition is moved up by 1.18 eV, which makes the least direct gap 2.58 eV, as in HSE06. The band gap in HSE06 is 2.54 eV, and without phonons nothing is absorbed between the two.", "The transition across r²SCAN's least direct gap, at the zone-boundary point k = (1, 0, 0), is weak: its Kane energy 2|p|²/m is 0.09 eV, as a mean over polarisations (0.11 across c and 0.05 along c). Several states lie at each end, and the Kane energy is summed over those at one end. No transition at that point up to 3.0 eV higher has a mean Kane energy of 1 eV.", "Up to 10 eV, the mean ε₂, smoothed by 0.1 eV, has peaks of 12 at 3.0 eV, 3.6 at 3.6 eV and 4.3 at 9.0 eV.", "The mean index rises by 0.6594 from 656 to 486 nm, for an Abbe number of 2.3, which doesn't count, since the crystal absorbs at or near those wavelengths.", "Sunlight (AM1.5G) offers 5.7 mA/cm² above the band gap of 2.54 eV, of which a film 500 nm thick on a mirror, with no reflection at its front, absorbs 5.2. With only the radiative loss of a perfect absorber with that gap, a film's efficiency would be 10.6%.", "Spin–orbit coupling, which is left out, narrows the least direct gap by 0.13 eV, and may move the onsets by as much."]}, "run_times": {"this_property": ["HSE06 single point with band energies (18 atoms, 4×4×4 k-mesh, bands at 3 k-points): 72 s on 16 vCPUs (AMD EPYC).", "r²SCAN single point with independent-particle optics (18 atoms, 5×5×5 k-mesh, 129 bands, k·p interpolation between the k-points): 49 s on 4 vCPUs (Intel Xeon).", "r²SCAN single point with independent-particle optics (18 atoms, 5×5×5 k-mesh, 1 k-point for the optics, 47 empty bands): 29 s on 4 vCPUs (Intel Xeon).", "Together these used 24 vCPU-minutes."]}}